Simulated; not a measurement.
{"formula": "Sr2ZnSbAs", "space_group": "Cmc2_1", "property": "Raman spectrum", "method": {"name": "harmonic modes at Γ, from force constants by displacements in r²SCAN+rVV10, and Born charges and Raman tensors by perturbation theory in r²SCAN, with Placzek's formula for a powder's areas at 532 nm and 300 K, off resonance", "program": "The DFT code, with our own scripts for the modes, their symmetries and their areas", "known_error": "In our tests on 40 insulators, half of 110 measured Raman lines were met within 1.4%, and nine in ten within 7%; the line of largest area was the one that is measured strongest in 8 of 10 crystals (whose spectra we took from memory), and no efficiency was set against a measured one."}, "notes": ["Strongest means of largest area. Widths aren't calculated, and a narrow line may stand taller.", "Only a few kinds of bond are examined in naming a mode's motion, so it may also stretch others.", "Stability away from Γ wasn't calculated.", "The values leave out spin–orbit coupling."], "caution": "Some of these results are doubtful; see the notes after them.", "values": {"lines_allowed_by_symmetry": 27, "strongest_line_cm-1": 144, "strongest_line_percent_of_area": 13, "strongest_line_efficiency_1e-9_per_cm_per_sr": 550, "total_efficiency_1e-9_per_cm_per_sr": 4300, "lines": [{"frequency_cm-1": 50, "symmetry": "A1", "area_percent_of_strongest": null, "kinetic_energy_and_motion": "Sr 60%, Zn 28%"}, {"frequency_cm-1": 53, "symmetry": "B2", "area_percent_of_strongest": 33, "kinetic_energy_and_motion": "Zn 37%, Sb 31%, Sr 22%"}, {"frequency_cm-1": 65, "symmetry": "A2", "area_percent_of_strongest": 30, "kinetic_energy_and_motion": "Sb 57%, Zn 32%"}, {"frequency_cm-1": 74, "symmetry": "A1", "area_percent_of_strongest": 43, "kinetic_energy_and_motion": "Sr 41%, Sb 35%, As 20%"}, {"frequency_cm-1": 80, "symmetry": "A1", "area_percent_of_strongest": 42, "kinetic_energy_and_motion": "Zn 59%, Sr 27%"}, {"frequency_cm-1": 81, "symmetry": "B1", "area_percent_of_strongest": 74, "kinetic_energy_and_motion": "Sr 49%, Sb 26%"}, {"frequency_cm-1": 82, "symmetry": "A2", "area_percent_of_strongest": 2, "kinetic_energy_and_motion": "Sr 84%"}, {"frequency_cm-1": 85, "symmetry": "B2", "area_percent_of_strongest": 4, "kinetic_energy_and_motion": "Sr 54%, Sb 31%"}, {"frequency_cm-1": 95, "symmetry": "A2", "area_percent_of_strongest": 1, "kinetic_energy_and_motion": "Sr 89%"}, {"frequency_cm-1": 96, "symmetry": "A1", "area_percent_of_strongest": 25, "kinetic_energy_and_motion": "Sr 48%, Sb 35%"}, {"frequency_cm-1": 99, "symmetry": "B1", "area_percent_of_strongest": 18, "kinetic_energy_and_motion": "Sr 76%"}, {"frequency_cm-1": 101, "symmetry": "B2", "area_percent_of_strongest": 11, "kinetic_energy_and_motion": "Zn 40%, Sb 34%, Sr 24%"}, {"frequency_cm-1": 108, "symmetry": "A1", "area_percent_of_strongest": 12, "kinetic_energy_and_motion": "Sr 85%"}, {"frequency_cm-1": 110, "symmetry": "B2", "area_percent_of_strongest": 43, "kinetic_energy_and_motion": "Sb 35%, As 28%, Sr 24%"}, {"frequency_cm-1": 121, "symmetry": "A1", "area_percent_of_strongest": 39, "kinetic_energy_and_motion": "Sb 41%, Sr 31%, As 18%"}, {"frequency_cm-1": 131, "symmetry": "B2", "area_percent_of_strongest": 16, "kinetic_energy_and_motion": "Sr 58%, As 36%"}, {"frequency_cm-1": 142, "symmetry": "B2", "area_percent_of_strongest": 51, "kinetic_energy_and_motion": "Sr 86%"}, {"frequency_cm-1": 144, "symmetry": "A1", "area_percent_of_strongest": 100, "kinetic_energy_and_motion": "Sr 40%, As 38%"}, {"frequency_cm-1": 144, "symmetry": "A2", "area_percent_of_strongest": 2, "kinetic_energy_and_motion": "As 85%"}, {"frequency_cm-1": 150, "symmetry": "B2", "area_percent_of_strongest": 24, "kinetic_energy_and_motion": "As 37%, Sb 29%, Zn 23%"}, {"frequency_cm-1": 153, "symmetry": "A1", "area_percent_of_strongest": 70, "kinetic_energy_and_motion": "As 43%, Sr 25%, Sb 21%"}, {"frequency_cm-1": 154, "symmetry": "B1", "area_percent_of_strongest": 25, "kinetic_energy_and_motion": "As 66%, Sr 33%"}, {"frequency_cm-1": 179, "symmetry": "B2", "area_percent_of_strongest": 23, "kinetic_energy_and_motion": "Sr 80%"}, {"frequency_cm-1": 188, "symmetry": "B1", "area_percent_of_strongest": 4, "kinetic_energy_and_motion": "Zn 65%, Sb 34%"}, {"frequency_cm-1": 190, "symmetry": "A2", "area_percent_of_strongest": 2, "kinetic_energy_and_motion": "Zn 64%, Sb 34%"}, {"frequency_cm-1": 227, "symmetry": "A1", "area_percent_of_strongest": 58, "kinetic_energy_and_motion": "Zn 57%, As 37%; stretches Zn–As"}, {"frequency_cm-1": 227, "symmetry": "B2", "area_percent_of_strongest": 25, "kinetic_energy_and_motion": "Zn 57%, As 41%; stretches Zn–As"}], "optical_modes_by_where_symmetry_allows_them": {"Raman": "5A2", "Raman and infrared": "9A1 + 4B1 + 9B2"}, "mean_electronic_permittivity": 9.07}, "structure": {"cell": {"a": 4.412, "b": 18.491, "c": 7.268}, "sites": [["Sr", "4a", 0, 0.0122, 0], ["Sr", "4a", 0, 0.1946, 0.2496], ["Zn", "4a", 0, 0.3747, 0.0809], ["Sb", "4a", 0, 0.1657, 0.7494], ["As", "4a", 0, 0.428, 0.7753]], "relaxed_in": "r²SCAN+rVV10", "starting_structure": "a calculated one, made by putting other elements into a structure from the Materials Project or the Crystallography Open Database and relaxing it with the learned potential PET-OMat"}, "ground_state": {"method": "r²SCAN+rVV10", "program": "dft", "energy_above_hull_meV_per_atom": 2, "magnetic_order": "none"}, "notes_on_the_results": {"notes": ["Its lines under 50 cm⁻¹ aren't counted among the strongest, in the shares or in the efficiencies. They lie close to the laser's own line, and their areas go nearly as the inverse square of an unsure frequency. As calculated, and in percent of the strongest line above 50 cm⁻¹, the area is 149 at 50 cm⁻¹.", "The line at 81 cm⁻¹ is 74% as strong as the strongest, so the calculation's error could make them change places.", "A spectrum might not resolve the strongest and the lines at 141.8 and 144.5 cm⁻¹. As one line, they would have an efficiency of 850 × 10⁻⁹ per cm and steradian, but only vibrations that symmetry makes equal count as one line here.", "In the vibration at 144 cm⁻¹, with the largest move of an atom taken as 0.1 Å, the first-order changes of length include +0.05 Å for Zn–Sb (2.63 Å long), −0.07 to +0.13 Å for Sr–As (3.16 to 3.18 Å long, and changing most at 3.17) and −0.09 to +0.05 Å for Sr–Sb (3.37 to 3.76 Å long, and changing most at 3.40).", "For the three strongest lines above 50 cm⁻¹, the sites with at least 15% of the kinetic energy are: As (38%) and Sr2 (34%) in the A1 line at 144 cm⁻¹; Sr1 (47%) and Sb (26%) in the B1 line at 81 cm⁻¹; As (43%), Sb (21%) and Sr1 (20%) in the A1 line at 153 cm⁻¹. An element's sites are numbered in the structure's order.", "With a least direct gap of only 1.08 eV in r²SCAN+rVV10, the Raman strengths are rough, and in our test a gap of 1.2 eV gave ZnO the wrong strongest line. They grow fast as a gap narrows, so any error in the gap shows in them, and a laser of 2.33 eV that is near the real gap, or above it, gives other strengths, by resonance.", "Polar modes are given at their transverse frequencies, with only the Raman area that is scattered within about 15 cm⁻¹ of those. Their longitudinal and oblique waves scatter at other frequencies, up to 242 cm⁻¹, and are left out of the lines, the total and the shares.", "The remaining notes are on the crystal's structure and ground state.", "In r²SCAN+rVV10, a gap as narrow as this crystal's is often half the real one, or less."]}, "run_times": {"this_property": ["r²SCAN+rVV10 finite-difference Γ-point phonons with their ground state (10 atoms, 120 k-points): 81 s on 16 vCPUs (AMD EPYC).", "r²SCAN DFPT permittivity and Born charges with their ground state (10 atoms, 120 k-points, 630-point k-mesh for the density and further k-points of its own for the field's response): 1.9 min on 16 vCPUs (AMD EPYC).", "r²SCAN DFPT Raman tensors and χ⁽²⁾ with their ground state (10 atoms, 36 k-points, 972-point k-mesh for the density and further k-points of its own for the field's response): 9.9 min on 16 vCPUs (AMD EPYC).", "Together these used 3.5 vCPU-hours."]}}